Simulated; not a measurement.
{"formula": "VCrB3", "space_group": "Cmcm", "property": "altermagnetism and spin splitting", "method": {"name": "r²SCAN", "program": "dft", "known_error": "Its classing of a given order agreed with a second analysis for all 137 antiferromagnets in our tests, so it is as sure as the calculated order and structure."}, "notes": ["In the calculated order, spins are opposed in half of the Cr–Cr pairs at 2.69 Å and in all at 2.96 Å. The real crystal's pattern can be another.", "The remaining notes are on the crystal's structure and ground state.", "r²SCAN can give a metal moments that are too large, or that the real one lacks, and can choose the wrong order."], "structure": {"cell": {"a": 2.994, "b": 18.133, "c": 2.957}, "sites": [["V", "4c", 0, 0.0716, 0.25], ["Cr", "4c", 0, 0.7964, 0.25], ["B", "4c", 0, 0.3806, 0.25], ["B", "4c", 0, 0.4761, 0.25], ["B", "4c", 0, 0.672, 0.25]], "relaxed_in": "r²SCAN", "starting_structure": "a calculated one, made by putting other elements into a structure from the Materials Project or the Crystallography Open Database and relaxing it with the learned potential PET-OMat"}, "values": {"is_altermagnet": false, "largest_spin_moment_within_a_sphere_μB": 1.13}, "ground_state": {"method": "r²SCAN", "program": "dft", "energy_above_hull_meV_per_atom": 0, "magnetic_order": "antiferromagnetic"}, "notes_on_the_results": {"notes": ["It isn't an altermagnet, since a translation takes one spin's atoms to the other's, which makes the two spins' bands the same at every k-point. None of the orders that were searched is one."]}}